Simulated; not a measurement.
{"formula": "CdNpVO6", "space_group": "C2/c", "property": "relaxed structure and formation energy", "method": {"name": "r²SCAN+U (U = 1 eV on Np and 1 eV on V)", "program": "dft", "known_error": "On 18 oxides and halides of Np and Pu in our tests, each left out of the fit of its elements' energies, it missed measured formation enthalpies by 0.04 eV per atom on average, but, partly against estimated enthalpies, it put some halides 0.05 to 0.27 too low."}, "notes": ["A learned potential took the relaxation's first steps, and DFT finished it. No distortion of lower symmetry was looked for, except any that an order of spins or orbitals brings, so the crystal may be unstable against one.", "The values with spin–orbit coupling rest on a further run, with no atom moved and the spins started along c. All the others leave it out.", "The hull is built from a list of measured and predicted phases of these elements, in the same method. Most of those were relaxed by a learned potential and then loosely by DFT, which in a few left the potential's cell as it was.", "The energies of the metals with a U, and of O₂, F₂ and Cl₂, each have a shift that is fitted to measured formation enthalpies.", "A label such as O1 counts that element's sites, in the structure's order.", "The formation energy is relative to hcp Cd, Np's fitted energy, V's fitted energy and O₂'s fitted energy.", "Our list of phases has no other structure of this formula, so none was compared.", "The moments on neptunium are the spins alone, without the orbital moment, which opposes the spin and is usually as large or larger. The real moments on neptunium, and their order, may be quite different, or they may vanish.", "Neptunium has no stable isotope, so this crystal is radioactive.", "Its gap is called direct or indirect in the zone of the magnetic cell, which is twice as large as the crystal's primitive cell and folds its bands.", "The formation energy isn't corrected for spin–orbit coupling.", "In our tests on NpO₂ and PuO₂, the gap in r²SCAN+U was 0.9 to 1.4 eV too narrow (against the measured gaps in McCleskey et al., J. Appl. Phys. 113, 013515, 2013).", "With spin–orbit coupling a gap in r²SCAN+U is usually too narrow, so it needn't be nearer the real one than the gap without.", "r²SCAN+U can choose the wrong magnetic order, or give one to a crystal that really has none."], "caution": "Some of these results are doubtful; see the notes after them.", "structure": {"cell": {"a": 4.678, "b": 11.68, "c": 9.458, "beta": 95.64}, "sites": [["Cd", "4a", 0, 0, 0], ["Np", "4e", 0, 0.3188, 0.25], ["V", "4e", 0, 0.5873, 0.25], ["O", "8f", 0.1583, 0.4914, 0.1437], ["O", "8f", 0.1878, 0.169, 0.6154], ["O", "8f", 0.2309, 0.1576, 0.15]], "relaxed_in": "r²SCAN+U (U = 1 eV on Np and 1 eV on V)", "before_relaxation": {"source": "a calculated one from the Alexandria database", "left_out_as_compressed": true, "compared_with": "the relaxed cell, which is over 3% larger"}}, "values": {"formation_energy_eV_per_atom": -2.452, "energy_above_hull_meV_per_atom": 77, "band_gap_eV": 1.8, "gap_is_direct": false, "least_direct_gap_eV": 1.86, "density_g_per_cm3": 6.41, "volume_Å3_per_atom": 14.28, "magnetic_order": "antiferromagnetic", "kind_of_order_is_decided_in_this_method": false, "net_moment_μB_per_formula_unit": 0.0, "band_gap_with_spin_orbit_eV": 1.68, "dimensions_of_bonding": 3, "is_polar": false, "nearest_neighbours_Å": {"V–O": 1.71, "Np–O": 1.85, "Cd–O": 2.2}, "neighbours": {"Cd": "6 O (2 at 2.20, 2 at 2.38 and 2 at 2.50 Å) [CdO₆ octahedron, uneven bonds, angles 77 to 103°]", "Np": "6 O (2 at 1.85, 2 at 2.40 and 2 at 2.41 Å, the nearest two 171° apart)", "V": "4 O (2 at 1.71 and 2 at 1.72 Å) [VO₄ tetrahedron, angles 99 to 123°]", "O1": "1 V at 1.72 Å, 1 Cd at 2.20 Å and 1 Np at 2.40 Å", "O2": "1 Np at 1.85 Å and 1 Cd at 2.38 Å", "O3": "1 V at 1.71 Å, 1 Np at 2.41 Å and 1 Cd at 2.50 Å"}, "shortest_distances_of_other_pairs_Å": {"Np–V": 3.14, "Cd–V": 3.32, "Cd–Np": 3.8}, "lowest_mixture_of_other_formulas": [{"formula": "Cd2V2O7", "space_group": "C2/m", "share_of_atoms": 0.611, "formation_energy_eV_per_atom": -2.081, "structure_is_from": "the Materials Project"}, {"formula": "Np2O5", "space_group": "C2/c", "share_of_atoms": 0.389, "formation_energy_eV_per_atom": -3.232, "structure_is_from": "the Materials Project"}], "energy_above_that_mixture_meV_per_atom": 77}, "notes_on_the_results": {"notes": ["The crystal's relaxation began in space group P-31c with 18 atoms in the primitive cell, and didn't keep that symmetry.", "Through its 6 O, Cd shares corners with 6 Np and 4 V. Through its 6 O, Np shares an edge with 1 V, and corners with 6 Cd and 2 V. Through its 4 O, V shares an edge with 1 Np, and corners with 4 Cd and 2 Np.", "The magnetic order is undecided, since a start with parallel spins from this structure ends lower.", "Against the structure on which the magnetic orders were first compared, the lowest one's relaxation strains the crystal by up to 22.9% and shifts atoms by up to 0.80 Å.", "Relaxed from the crystal's structure, a start with parallel spins ends as low or lower, so the magnetic order is in doubt.", "The magnetic order is in doubt, since the runs that ranked the orders may have filled the orbitals differently.", "Occupations of the f and d shells' natural orbitals, out of 1 for each spin, with U = 1 eV on Np and 1 eV on V: Np, majority 1.00, 0.98, 0.54, 0.22, 0.21, 0.05, 0.03 and minority 0.43, 0.17 × 2, 0.05, 0.03, 0.02, 0.01; V, 0.36 × 2, 0.34, 0.30, 0.27 in both spins. These 5f orbitals are found without spin–orbit coupling, which would mix them, so the real states are combinations of them.", "The electrons with a U may settle in several states, and this is the lowest that a search found in this cell. The orbitals with a U have less symmetry than the starting structure, and the atoms were free to follow. An order of f orbitals can distort a crystal far more here than it really does.", "Its band edges weren't searched for again with spin–orbit coupling, so its gap with that may be too wide."]}, "run_times": {"relaxation_and_ground_state": ["The learned potential PET-OMat, first guess at the structure, which DFT may not use (18 atoms): 10 s on 4 vCPUs (AMD EPYC).", "r²SCAN+U single point, 31 runs: from 6 s (18 atoms, 30 k-points, light settings) to 78 s (18 atoms, 45 k-points, spin-polarised) on 4 vCPUs, summing to 19 min.", "r²SCAN+U single point, 36 runs: from 9 s (18 atoms, 486 k-points) to 17 min (72 atoms, 48 k-points, spin-polarised) on 16 vCPUs, summing to 50 min.", "r²SCAN+U search for the lowest filling of the orbitals, 4 runs (spin-polarised, light settings): from 24 s (36 atoms, 6 k-points) to 2.7 min (18 atoms, 12 k-points) on 4 vCPUs, summing to 5.8 min.", "r²SCAN+U relaxation, 23 runs: from 27 s (18 atoms, 75 k-points, 6 steps) to 84 min (36 atoms, 54 k-points, spin-polarised, 37 steps) on 16 vCPUs, summing to 5.0 h.", "r²SCAN+U single point with band energies, 3 runs (36 atoms, spin-polarised): from 62 s (20 k-points, bands at 12 k-points) to 2.5 min (96 k-points, bands at 71 k-points) on 16 vCPUs (Intel Xeon), summing to 5.1 min.", "r²SCAN+U+SOC single point with band energies (36 atoms, 20 k-points, bands at 12 k-points): 9.0 min on 16 vCPUs (Intel Xeon).", "Together these used 99 vCPU-hours."]}}